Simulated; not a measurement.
{"series": "recombinative desorption, as the crystal changes (reaction: Cl* + H* → HCl(g); face: (001)-2×1; cover of the other sites: H; site: the two atoms of one dimer; strain: strained by −1.5% in its plane)", "what_changes": "the crystal", "about": "These values are gathered from the members' own records, and the series may have further members that aren't given here. A pair of members is compared in the methods that have both. The methods disagree on it if two put it in opposite orders, each by more than any stated margin, and it's otherwise too close to tell if one is within that margin. Signs are counted likewise. A percentage is null where the mean size is within the margin. Agreement between methods doesn't show that they're right.", "quantities": [{"quantity": "the barrier from the lowest earlier minimum on the surface to the saddle, in eV", "methods_and_checks": ["Plane-wave PAW DFT on slabs in the DFT code, with no zero-point terms. A learned potential proposed the structures, r²SCAN+rVV10 converged them, and any other method is a single point on those. This sort of step missed our check against measurements. Against 6 measured barriers to the desorption of H₂ from Si, Ge and diamond, and of HCl and HBr from Ge, with zero-point terms added and the lowest of our mechanisms for each, r²SCAN+rVV10 was off by 0.33 eV on average (15% of their mean size), and too high in 4. On the same structures the error was 0.34 eV (15%) in HSE06-D3(BJ), 0.43 eV (19%) in rev-vdW-DF2, 0.49 eV (21%) in RPBE. Of 8 differences over 0.3 eV between those cases, r²SCAN+rVV10 had the right sign in 8, and was off by 0.63 eV (39%) on average. Most of the references rest on desorption peaks with an assumed prefactor, and are uncertain by about 15%. The largest misses, on diamond, are each for one mechanism. RPBE has no dispersion term, so can put a state that dispersion binds, as it does a large adsorbed molecule, far too high. The methods' agreement is therefore also counted without it. A value “on a cluster” is a hybrid's on the slab, corrected to the named method on a cluster that is cut from it, and so isn't independent of that hybrid's."], "members": [{"member": "Ge, at the two atoms of one dimer (Ge–Cl and Ge–H)", "r²SCAN+rVV10": 1.79, "HSE06-D3(BJ)": 1.77, "rev-vdW-DF2": 1.48, "RPBE": 1.5, "ωB97M-V on a cluster": 1.93}, {"member": "Si, at the two atoms of one dimer (Si–Cl and Si–H)", "note": "Its own record lists a doubt. Its saddle is very loose, or another motion's.", "r²SCAN+rVV10": 2.81, "CCSD(T) on a cluster": 2.82, "HSE06-D3(BJ)": 2.72, "rev-vdW-DF2": 2.56, "RPBE": 2.52, "ωB97M-V": 2.84}], "agreement": {"margin": 0.03, "all methods but RPBE and ωB97M-V on a cluster and CCSD(T) on a cluster": {"on_each_member's_sign": {"agree": 2, "disagree": 0}, "on_each_pair's_order": {"agree": 1, "disagree": 0}}, "all methods": {"on_each_member's_sign": {"agree": 2, "disagree": 0}, "on_each_pair's_order": {"agree": 1, "disagree": 0}}, "HSE06-D3(BJ) against r²SCAN+rVV10": {"on_each_member's_sign": {"agree": 2, "disagree": 0}, "on_each_pair's_order": {"agree": 1, "disagree": 0}, "mean_difference": -0.055, "mean_absolute_difference_as_percent_of_the_mean_size": 2.4, "mean_absolute_difference_in_changes_between_members_as_percent_of_their_mean_size": 6.9}, "rev-vdW-DF2 against r²SCAN+rVV10": {"on_each_member's_sign": {"agree": 2, "disagree": 0}, "on_each_pair's_order": {"agree": 1, "disagree": 0}, "mean_difference": -0.28, "mean_absolute_difference_as_percent_of_the_mean_size": 12.2, "mean_absolute_difference_in_changes_between_members_as_percent_of_their_mean_size": 5.9}, "RPBE against r²SCAN+rVV10": {"on_each_member's_sign": {"agree": 2, "disagree": 0}, "on_each_pair's_order": {"agree": 1, "disagree": 0}, "mean_difference": -0.29, "mean_absolute_difference_as_percent_of_the_mean_size": 12.6, "mean_absolute_difference_in_changes_between_members_as_percent_of_their_mean_size": 0.0}}}, {"quantity": "the largest rise on the whole way from the reactants to the products, any desorption included, in eV", "methods_and_checks": ["Plane-wave PAW DFT on slabs in the DFT code, with no zero-point terms. A learned potential proposed the structures, r²SCAN+rVV10 converged them, and any other method is a single point on those. This sort of step missed our check against measurements. Against 6 measured barriers to the desorption of H₂ from Si, Ge and diamond, and of HCl and HBr from Ge, with zero-point terms added and the lowest of our mechanisms for each, r²SCAN+rVV10 was off by 0.33 eV on average (15% of their mean size), and too high in 4. On the same structures the error was 0.34 eV (15%) in HSE06-D3(BJ), 0.43 eV (19%) in rev-vdW-DF2, 0.49 eV (21%) in RPBE. Of 8 differences over 0.3 eV between those cases, r²SCAN+rVV10 had the right sign in 8, and was off by 0.63 eV (39%) on average. Most of the references rest on desorption peaks with an assumed prefactor, and are uncertain by about 15%. The largest misses, on diamond, are each for one mechanism. RPBE has no dispersion term, so can put a state that dispersion binds, as it does a large adsorbed molecule, far too high. The methods' agreement is therefore also counted without it. A value “on a cluster” is a hybrid's on the slab, corrected to the named method on a cluster that is cut from it, and so isn't independent of that hybrid's."], "members": [{"member": "Ge, at the two atoms of one dimer (Ge–Cl and Ge–H)", "r²SCAN+rVV10": 2.11, "HSE06-D3(BJ)": 2.08, "rev-vdW-DF2": 1.7, "RPBE": 1.5, "ωB97M-V on a cluster": 2.15}, {"member": "Si, at the two atoms of one dimer (Si–Cl and Si–H)", "note": "Its own record lists a doubt.", "r²SCAN+rVV10": 3.07, "CCSD(T) on a cluster": 3.06, "HSE06-D3(BJ)": 3.03, "rev-vdW-DF2": 2.81, "RPBE": 2.52, "ωB97M-V": 3.17}], "agreement": {"margin": 0.03, "all methods but RPBE and ωB97M-V on a cluster and CCSD(T) on a cluster": {"on_each_member's_sign": {"agree": 2, "disagree": 0}, "on_each_pair's_order": {"agree": 1, "disagree": 0}}, "all methods": {"on_each_member's_sign": {"agree": 2, "disagree": 0}, "on_each_pair's_order": {"agree": 1, "disagree": 0}}, "HSE06-D3(BJ) against r²SCAN+rVV10": {"on_each_member's_sign": {"agree": 2, "disagree": 0}, "on_each_pair's_order": {"agree": 1, "disagree": 0}, "mean_difference": -0.035, "mean_absolute_difference_as_percent_of_the_mean_size": 1.4, "mean_absolute_difference_in_changes_between_members_as_percent_of_their_mean_size": 1.0}, "rev-vdW-DF2 against r²SCAN+rVV10": {"on_each_member's_sign": {"agree": 2, "disagree": 0}, "on_each_pair's_order": {"agree": 1, "disagree": 0}, "mean_difference": -0.335, "mean_absolute_difference_as_percent_of_the_mean_size": 12.9, "mean_absolute_difference_in_changes_between_members_as_percent_of_their_mean_size": 15.6}, "RPBE against r²SCAN+rVV10": {"on_each_member's_sign": {"agree": 2, "disagree": 0}, "on_each_pair's_order": {"agree": 1, "disagree": 0}, "mean_difference": -0.58, "mean_absolute_difference_as_percent_of_the_mean_size": 22.4, "mean_absolute_difference_in_changes_between_members_as_percent_of_their_mean_size": 6.3}}}, {"quantity": "the reaction energy, in eV", "methods_and_checks": ["Plane-wave PAW DFT on slabs in the DFT code, with no zero-point terms. A learned potential proposed the structures, r²SCAN+rVV10 converged them, and any other method is a single point on those. This sort of step missed our check against measurements. Against 6 measured barriers to the desorption of H₂ from Si, Ge and diamond, and of HCl and HBr from Ge, with zero-point terms added and the lowest of our mechanisms for each, r²SCAN+rVV10 was off by 0.33 eV on average (15% of their mean size), and too high in 4. On the same structures the error was 0.34 eV (15%) in HSE06-D3(BJ), 0.43 eV (19%) in rev-vdW-DF2, 0.49 eV (21%) in RPBE. Of 8 differences over 0.3 eV between those cases, r²SCAN+rVV10 had the right sign in 8, and was off by 0.63 eV (39%) on average. Most of the references rest on desorption peaks with an assumed prefactor, and are uncertain by about 15%. The largest misses, on diamond, are each for one mechanism. RPBE has no dispersion term, so can put a state that dispersion binds, as it does a large adsorbed molecule, far too high. The methods' agreement is therefore also counted without it. A value “on a cluster” is a hybrid's on the slab, corrected to the named method on a cluster that is cut from it, and so isn't independent of that hybrid's."], "members": [{"member": "Ge, at the two atoms of one dimer (Ge–Cl and Ge–H)", "r²SCAN+rVV10": 2.11, "HSE06-D3(BJ)": 2.08, "rev-vdW-DF2": 1.7, "RPBE": 1.41, "ωB97M-V on a cluster": 2.15}, {"member": "Si, at the two atoms of one dimer (Si–Cl and Si–H)", "note": "Its own record lists a doubt.", "r²SCAN+rVV10": 3.07, "CCSD(T) on a cluster": 3.06, "HSE06-D3(BJ)": 3.03, "rev-vdW-DF2": 2.81, "RPBE": 2.48, "ωB97M-V": 3.17}], "agreement": {"margin": 0.03, "all methods but RPBE and ωB97M-V on a cluster and CCSD(T) on a cluster": {"on_each_member's_sign": {"agree": 2, "disagree": 0}, "on_each_pair's_order": {"agree": 1, "disagree": 0}}, "all methods": {"on_each_member's_sign": {"agree": 2, "disagree": 0}, "on_each_pair's_order": {"agree": 1, "disagree": 0}}, "HSE06-D3(BJ) against r²SCAN+rVV10": {"on_each_member's_sign": {"agree": 2, "disagree": 0}, "on_each_pair's_order": {"agree": 1, "disagree": 0}, "mean_difference": -0.035, "mean_absolute_difference_as_percent_of_the_mean_size": 1.4, "mean_absolute_difference_in_changes_between_members_as_percent_of_their_mean_size": 1.0}, "rev-vdW-DF2 against r²SCAN+rVV10": {"on_each_member's_sign": {"agree": 2, "disagree": 0}, "on_each_pair's_order": {"agree": 1, "disagree": 0}, "mean_difference": -0.335, "mean_absolute_difference_as_percent_of_the_mean_size": 12.9, "mean_absolute_difference_in_changes_between_members_as_percent_of_their_mean_size": 15.6}, "RPBE against r²SCAN+rVV10": {"on_each_member's_sign": {"agree": 2, "disagree": 0}, "on_each_pair's_order": {"agree": 1, "disagree": 0}, "mean_difference": -0.645, "mean_absolute_difference_as_percent_of_the_mean_size": 24.9, "mean_absolute_difference_in_changes_between_members_as_percent_of_their_mean_size": 11.5}}}]}